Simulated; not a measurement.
{"formula": "Sc6Co2Pt", "space_group": "Immm", "property": "magnetic ground state among collinear orders", "method": {"name": "r²SCAN", "program": "dft", "known_error": "On metals of V to Ni other than oxides and halides in our tests, it told rightly whether a magnet has a net moment or is an antiferromagnet in 82 of 96, made strong magnets' net moments 14% too large on average, and gave moments to 13 of 22 that have no magnetic order. Its competing phases and elements may have used any of our builds. Put on one zero, their energies agreed within 0.13 meV per atom in nine of ten, but about one magnetic run in fifty ended in another state."}, "notes": ["The moments are spins alone, and a site's is that within a sphere whose radius is about 0.4 of its atom's shortest bond.", "A label such as Sc1 counts that element's sites, in the structure's order.", "The values with spin–orbit coupling rest on a further run, with no atom moved and the spins started along c. All the others leave it out.", "r²SCAN puts the magnetic metals Cr, Fe and Co too low in energy beside many of their compounds, so one that has been made can seem unstable, most of all where that element is among its competing phases.", "Plain r²SCAN's moments in the antiferromagnetic metals that we tested were about right where the measured ones are large, but 1 to 2 μB too high where those are about 2 μB or less. Plain r²SCAN also gives moments, small or large, to many metals that have no magnetic order."], "caution": "Some of these results are doubtful; see the notes after them.", "structure": {"cell": {"a": 8.646, "b": 8.807, "c": 8.935}, "sites": [["Sc", "8l", 0, 0.1963, 0.1726], ["Sc", "8m", 0.3058, 0, 0.2502], ["Sc", "8n", 0.3184, 0.2698, 0], ["Co", "4e", 0.1529, 0, 0], ["Co", "4i", 0, 0, 0.3815], ["Pt", "2b", 0, 0.5, 0.5], ["Pt", "2d", 0.5, 0, 0.5]], "relaxed_in": "r²SCAN", "starting_structure": "a calculated one from the Alexandria database"}, "values": {"magnetic_order": "antiferromagnetic", "kind_of_order_is_decided_in_this_method": true, "net_moment_μB_per_formula_unit": 0.0, "site_moments_μB": {"Sc1": [0.14, -0.14], "Sc2": [0.11, -0.11], "Co1": [0.48, -0.48], "Co2": [0.81, -0.81]}, "with_spin_orbit": {"sizes_of_spin_moments_μB": {"Co": {"from": 0.46, "to": 0.79}}}, "without_it_on_the_same_k_points": {"sizes_of_spin_moments_μB": {"Co": {"from": 0.47, "to": 0.81}}}, "list_of_orders": [{"order": "the ground state's order (spins opposed in none of the Co1–Co1 pairs at 2.67 Å, all of the Co1–Co2 pairs at 5.41 Å and none of the Co1–Co1 pairs at 5.93 Å)", "energy_meV_per_magnetic_atom": -10.9}, {"order": "spins opposed in all of the Co1–Co1 pairs at 2.67 Å and none at 5.93 Å (0.5 μB on only half of the Co)", "energy_meV_per_magnetic_atom": -4.5}, {"order": "spins opposed in none of the Co1–Co1 pairs at 2.67 Å, half of the Co1–Co2 pairs at 5.41 Å and all of the Co1–Co1 pairs at 5.93 Å (0.5 μB on Co)", "energy_meV_per_magnetic_atom": -4.2}, {"order": "parallel spins on Co1 and Co2 (0.4 μB on Co)", "energy_meV_per_magnetic_atom": 0}]}, "ground_state": {"method": "r²SCAN", "program": "dft", "energy_above_hull_meV_per_atom": 38}, "notes_on_the_results": {"notes": ["By their coarse meshes of k-points, the list's energies can be several meV off.", "Spins are parallel out to 3.66 Å, and opposed in all of the Co1–Co2 pairs at 5.43 Å and in none at 5.68 Å. The spins form alternating (010) layers, 4.4 Å apart.", "This is the lowest state found from 19 collinear starts. The list's distances and energies, per Co, are from rougher runs with fewer k-points, on the structure relaxed from parallel spins. With the two compared states relaxed and with the full k-points, this state lies 14.8 meV per Co below the state whose large Co spins are parallel. The list leaves out further states, from −4.1 up."]}}